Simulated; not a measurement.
{"formula": "Tl2NpGeS4", "space_group": "P2/m", "property": "relaxed structure and formation energy", "method": {"name": "r²SCAN+rVV10", "program": "dft", "known_error": "On compounds of Pa to Cm in our tests, with or without rVV10, it missed over 50 measured formation enthalpies by 0.07 to 0.08 eV per atom and 147 volumes by 2.2% on average."}, "notes": ["A learned potential took the relaxation's first steps, and DFT finished it. No distortion of lower symmetry was looked for, except any that an order of spins or orbitals brings, so the crystal may be unstable against one.", "The values with spin–orbit coupling rest on a further run, with no atom moved and the spins started along c. All the others leave it out. With Pa to Cm we haven't tested the coupling's effect on the formation energy against measurement, and it can differ much between functionals and between programs.", "The hull is built from a list of measured and predicted phases of these elements, in the same method. Most of those were relaxed by a learned potential and then loosely by DFT, which in a few left the potential's cell as it was.", "In our tests the cohesive energies of Th to Cm missed by up to 1 eV per atom.", "Without spin–orbit coupling, which lowers free atoms of Tl, Pb, Bi and Po, the cohesive energy is too high.", "A label such as Tl1 counts that element's sites, in the structure's order.", "Our list of phases has no other structure of this formula, so none was compared.", "A partly filled 5f shell has several states in r²SCAN, and a calculation can end in one that is up to 0.1 eV per atom above the lowest, with another gap and another ranking of the magnetic orders.", "The moments on neptunium are the spins alone, without the orbital moment, which opposes the spin and is usually as large or larger. The real moments on neptunium, and their order, may be quite different, or they may vanish.", "Neptunium has no stable isotope, so this crystal is radioactive.", "r²SCAN+rVV10 can choose the wrong magnetic order, or give one to a crystal that really has none."], "values": {"formation_energy_eV_per_atom": -0.923, "energy_above_hull_meV_per_atom": 78, "cohesive_energy_eV_per_atom": 4.17, "band_gap_eV": 0.62, "gap_is_direct": false, "least_direct_gap_eV": 0.87, "density_g_per_cm3": 6.98, "volume_Å3_per_atom": 25.17, "magnetic_order": "antiferromagnetic", "kind_of_order_is_decided_in_this_method": true, "net_moment_μB_per_formula_unit": 0.0, "formation_energy_with_spin_orbit_eV_per_atom": -0.881, "band_gap_with_spin_orbit_eV": 0.59, "dimensions_of_bonding": 3, "is_polar": false, "nearest_neighbours_Å": {"Np–S": 2.65, "Ge–S": 2.7, "Tl–S": 3.17}, "neighbours": {"Tl1": "6 S (2 at 3.17 and 4 at 3.20 Å) [TlS₆ octahedron, angles 76 to 104°]", "Tl2": "6 S (4 at 3.20 and 2 at 3.22 Å) [TlS₆ octahedron, angles 77 to 103°]", "Np": "6 S (2 at 2.65 and 4 at 2.72 Å) [NpS₆ octahedron, angles 86 to 94°]", "Ge": "6 S (2 at 2.70 and 4 at 2.73 Å) [GeS₆ octahedron, angles 84 to 96°]", "S1": "1 Ge at 2.70 Å, 2 Np at 2.72 Å and 3 Tl (1 at 3.17 and 2 at 3.20 Å)", "S2": "1 Np at 2.65 Å, 2 Ge at 2.73 Å and 3 Tl (2 at 3.20 and 1 at 3.22 Å)"}, "shortest_distances_of_other_pairs_Å": {"Tl–Tl": 3.99, "Np–Ge": 3.99, "Np–Np": 4.0, "Ge–Ge": 4.0}, "lowest_mixture_of_other_formulas": [{"formula": "Tl4GeS4", "space_group": "Cc", "share_of_atoms": 0.375, "formation_energy_eV_per_atom": -0.496, "structure_is_from": "the Materials Project"}, {"formula": "Np3S5", "space_group": "Pnma", "share_of_atoms": 0.333, "formation_energy_eV_per_atom": -2.07, "structure_is_from": "the Materials Project"}, {"formula": "Tl2GeS3", "space_group": "P-1", "share_of_atoms": 0.25, "formation_energy_eV_per_atom": -0.497, "structure_is_from": "the Materials Project"}, {"formula": "Ge", "share_of_atoms": 0.042}], "energy_above_that_mixture_meV_per_atom": 78}, "structure": {"cell": {"a": 6.899, "b": 3.996, "c": 7.637, "beta": 106.96}, "sites": [["Tl", "1a", 0, 0, 0], ["Tl", "1e", 0.5, 0.5, 0], ["Np", "1f", 0, 0.5, 0.5], ["Ge", "1g", 0.5, 0, 0.5], ["S", "2m", 0.2321, 0, 0.6973], ["S", "2n", 0.2622, 0.5, 0.3059]], "relaxed_in": "r²SCAN+rVV10", "before_relaxation": {"source": "a calculated one from the Alexandria database", "space_group": "P2/m", "cell": {"a": 6.964, "b": 4.022, "c": 7.715, "beta": 106.95}, "sites": [["Tl", "1a", 0, 0, 0], ["Tl", "1e", 0.5, 0.5, 0], ["Np", "1f", 0, 0.5, 0.5], ["Ge", "1g", 0.5, 0, 0.5], ["S", "2m", 0.2275, 0, 0.6928], ["S", "2n", 0.2613, 0.5, 0.3089]]}}, "notes_on_the_results": {"notes": ["Through its 6 S, Tl1 shares edges with 6 Tl, 4 Np and 2 Ge, and corners with 6 Ge. Through its 6 S, Tl2 shares edges with 6 Tl, 2 Np and 4 Ge, and corners with 6 Np. Through its 6 S, Np shares edges with 6 Tl, 2 Np and 4 Ge, and corners with 6 Tl. Through its 6 S, Ge shares edges with 6 Tl, 4 Np and 2 Ge, and corners with 6 Tl.", "The formation energy is relative to hcp Tl, α-Np, diamond Ge and orthorhombic S₈.", "Its gap is called direct or indirect in the zone of the magnetic cell, which is twice as large as the crystal's primitive cell and folds its bands. r²SCAN puts the filled 5f levels of neptunium too high and the empty ones too low, so the real gap may be much wider than r²SCAN's.", "Spin–orbit coupling changes the gap by at most a third, and on average narrows the direct gaps by under a third of the least one, so the bands are taken not to be inverted by it."]}, "run_times": {"relaxation_and_ground_state": ["The learned potential PET-OMat, first guess at the structure, which DFT may not use (8 atoms): 9 s on 4 vCPUs (Intel Xeon).", "r²SCAN+rVV10 single point, 7 runs (8 atoms): from 25 s (60 k-points, light settings) to 96 s (80 k-points, spin-polarised, light settings) on 4 vCPUs (Intel Xeon), summing to 7.9 min.", "r²SCAN+rVV10 single point, 8 runs (spin-polarised): from 28 s (16 atoms, 30 k-points, light settings) to 67 s (16 atoms, 36 k-points, light settings) on 16 vCPUs, summing to 5.6 min.", "r²SCAN+rVV10 relaxation, 4 runs (spin-polarised): from 51 s (16 atoms, 100 k-points, 2 steps) to 2.4 min (8 atoms, 100 k-points, 6 steps) on 16 vCPUs, summing to 6.9 min.", "r²SCAN+rVV10 single point with band energies, 4 runs (16 atoms, spin-polarised): from 55 s (40 k-points, bands at 12 k-points) to 2.0 min (100 k-points, bands at 53 k-points) on 16 vCPUs (Intel Xeon), summing to 6.0 min.", "r²SCAN+rVV10+SOC single point with band energies, 2 runs (16 atoms, 40 k-points): 5.1 min (bands at 12 k-points) and 25 min (with a search for the band edges over many further k-points) on 16 vCPUs (Intel Xeon).", "Together these used 13 vCPU-hours."]}}